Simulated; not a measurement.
{"formula": "Sc3PdGaAl2Ge2", "space_group": "Amm2", "property": "orbital make-up of the electronic states", "method": {"name": "r²SCAN, with Löwdin's projections of the states", "program": "our DFT code", "known_error": "In our tests on 61 crystals, our DFT code and VASP agreed within 0.05 eV on a centre and 1 point on a share nine times in ten, but another choice of orbitals often changes a share by 10 to 60% of itself, and typically moves a centre by 0.1 eV, or by 0.3 for an early metal's d and 0.7 for a metal's p."}, "notes": ["Our DFT code projects the states on free atoms' orbitals, made orthogonal by Löwdin's method, and our own script averages over energy, so counts and shares are approximate.", "A shell's centre is the mean energy of the middle 80% of its filled states, over all its element's atoms, and its marks are the means around their 10% and 90% points. Its count includes its share of the bonds, so a formally empty shell has one too.", "Energies are from the Fermi level, and states are counted down to −12 eV, or −17 for Sc 3d, Ga 4s, Ga 4p, Al 3p, Ge 4s and Ge 4p. A shell may have gaps between its marks, so its centre is a mean and needn't be a level. Weight in a distant band can pull a mark far out, and the centre too.", "Densities of states are of both spins, and are converged to about 5%, except beside narrow peaks and in dips. Those at the Fermi level are averaged over about 0.1 eV, so beside a steep edge they take in its tail.", "The rest of the states lies in shells that aren't named, such as most elements' outer s, or in no orbital, as between the atoms. Most metals' empty p shells aren't projected on, so their neighbours' counts and shares take in part of that weight.", "The d shell of Sc is wide enough to take in part of the neighbours' states, so its weight in the filled states and at the Fermi level can be too high."], "values": {"filled_shells": {"Sc 3d": {"electrons_per_atom": 1.9, "centre_eV": -2.31, "lower_mark_eV": -6.4, "upper_mark_eV": -0.3}, "Pd 4d": {"electrons_per_atom": 9.2, "centre_eV": -4.52, "lower_mark_eV": -5.8, "upper_mark_eV": -3.2}, "Ga 4s": {"electrons_per_atom": 1.1, "centre_eV": -7.42, "lower_mark_eV": -10.7, "upper_mark_eV": -2.5}, "Ga 4p": {"electrons_per_atom": 2.4, "centre_eV": -3.9, "lower_mark_eV": -8.9, "upper_mark_eV": -1.1}, "Al 3p": {"electrons_per_atom": 2.3, "centre_eV": -4.06, "lower_mark_eV": -9.2, "upper_mark_eV": -1.1}, "Ge 4s": {"electrons_per_atom": 1.3, "centre_eV": -9.52, "lower_mark_eV": -11.1, "upper_mark_eV": -4.9}, "Ge 4p": {"electrons_per_atom": 3.2, "centre_eV": -3.54, "lower_mark_eV": -6.7, "upper_mark_eV": -1.7}}, "states_at_the_fermi_level_per_eV_per_atom": 0.4, "mean_states_per_eV_per_atom_in_ranges_from_the_fermi_level": {"−1.5 to 0 eV": 0.29, "−0.3 to 0 eV": 0.43, "0 to 0.3 eV": 0.43, "0 to 1.5 eV": 0.62}, "shares_at_the_fermi_level_percent": {"Sc 3d": 56, "Al 3p": 12, "Ge 4p": 8, "Pd 4d": 7, "Ga 4p": 7, "Ga 4s": 2, "Ge 4s": 2, "the rest": 7}, "states_at_the_fermi_level_per_eV_per_atom_of_its_element": {"Sc 3d": 0.67, "Pd 4d": 0.24, "Ga 4s": 0.074, "Ga 4p": 0.24, "Al 3p": 0.21, "Ge 4s": 0.029, "Ge 4p": 0.14}}, "structure": {"cell": {"a": 4.065, "b": 11.502, "c": 6.71}, "sites": [["Sc", "2a", 0, 0, 0], ["Sc", "4d", 0, 0.2074, 0.3691], ["Pd", "2a", 0, 0, 0.5846], ["Ga", "2b", 0.5, 0, 0.3382], ["Al", "4e", 0.5, 0.1188, 0.7013], ["Ge", "4e", 0.5, 0.1691, 0.0775]], "relaxed_in": "r²SCAN", "starting_structure": "a calculated one from the Open Quantum Materials Database"}, "ground_state": {"method": "r²SCAN", "program": "our DFT code", "energy_above_hull_meV_per_atom": 6, "magnetic_order": "none"}, "notes_on_the_results": {"notes": ["Within 1.5 eV of the Fermi level the density of states, per eV and atom and averaged over about 0.1 eV, is highest (0.95) at +0.80 eV. Within 1.5 eV of the Fermi level it is lowest (0.13) at −0.80 eV."]}, "run_times": {"this_property": ["Our DFT code, r²SCAN single point with density of states (9 atoms, 324 k-points, 2,304-point k-mesh for the density of states): 45 s on 16 vCPUs (AMD EPYC)."]}}